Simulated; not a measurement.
{"formula": "La2AuZn2", "space_group": "C2/m", "property": "Bader charges", "method": {"name": "r²SCAN, with Bader's analysis of the density", "program": "our DFT code", "known_error": "In our tests on over 100 crystals, our DFT code's and VASP's mean charges of an element differed by 0.01 e in the median, and by about 0.3 e at most, in perchlorates, where our DFT code's match a calculation with all the electrons."}, "notes": ["Sites are numbered by element in the order of the structure's list, and are given only where an element's atoms differ by 0.05 e or more.", "A Bader charge is not an oxidation state: in a salt it's usually smaller, and in an alloy it also counts how the atoms share the space.", "Our own script averages the atoms' charges, and gives any maximum of the density on a bond between two like atoms of a non-metal or metalloid to those atoms.", "Electrons between the atoms, as in an electride, count as an atom's unless the density has a maximum there.", "The values leave out spin–orbit coupling."], "structure": {"cell": {"a": 10.517, "b": 4.68, "c": 11.183, "beta": 115.64}, "sites": [["La", "4i", 0.033, 0, 0.3431], ["La", "4i", 0.2035, 0, 0.1125], ["Au", "4i", 0.265, 0, 0.6631], ["Zn", "4i", 0.3645, 0, 0.4351], ["Zn", "4i", 0.4952, 0, 0.11]], "relaxed_in": "r²SCAN", "starting_structure": "a calculated one from the Alexandria database"}, "values": {"mean_charges_e": {"La": 1.32, "Au": -1.38, "Zn": -0.63}, "charges_of_unlike_sites_e": {"La1": 1.43, "La2": 1.21, "Zn1": -0.3, "Zn2": -0.96}, "mean_basin_volumes_Å3": {"La": 25.4, "Au": 28.1, "Zn": 22.6}}, "ground_state": {"method": "r²SCAN", "program": "our DFT code", "energy_above_hull_meV_per_atom": 58, "magnetic_order": "none"}, "run_times": {"this_property": ["Our DFT code, r²SCAN single point with Bader charges (10 atoms, 450 k-points): 24 s on 16 vCPUs (AMD EPYC)."]}}